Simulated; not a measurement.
{"material": "amorphous SiO₂/largely crystalline HfO₂ with an oxide layer of Ga, at 10.9×10¹⁴ cations/cm²", "family": "thinner and thicker dipole layers between amorphous silica and largely crystalline hafnia", "design": {"dopant": "Ga", "codopant": null, "share": 50, "cations": 12}, "added_cations_1e14_per_cm2": {"Ga": 10.88}, "method": "Learned potentials made this structure. NEP89 quenched the two films, and PET-MAD relaxed them, and then, with every mass set to 25 u, melted the middle of the stack at 5000 K, held it at 3200 K for 4.5 ps, cooled it to 1400 K in 9 ps and then to 100 K, and relaxed it. r²SCAN at 500 eV (PAW, Γ point, dipole correction) then relaxed it for up to 12 steps, towards 0.12 eV/Å. Atoms tagged 0 stayed where the potentials put them, and those tagged 2 moved as one body. The undoped stacks' and crystalline oxides' values were calculated beforehand in the DFT code, with the same PAW files. A threshold shift is the vacuum step of a blank, which is the same stack with a layer of HfO₂, less this stack's. The blank's layer has as many cations as this one. What HSE06 adds to the blank is taken from a blank with eight. No cell was tested for whether bonds still join the silica to the hafnia.", "check_against_measurements": "At this dose the method failed its check. With La, Al and Y, mean shifts from the blank were 0.37 V off, where predicting no shift gives 0.29, though the three came out in the measured order. From the stack with no layer, which wasn't the check's zero, they were 0.20 V off. The measured values were interpolated or scaled from other doses, and the other elements and quantities are unchecked at this one. No measured shift was compared for Ga.", "limits": "There is no silicon channel, gate metal or fixed charge, and the layer was put at the interface by hand. The potentials have no explicit long-range electrostatics. PET-MAD's energies favour large dipoles more than r²SCAN's do, so it probably exaggerates differences between layers. The slab's free faces can set its gap. The melt's height is fixed by an assumed volume for each oxide, which the added thickness mostly repeats.", "note": "This is one small glass. Its step scatters from glass to glass by 0.6 to 1.2 V, depending on the layer, so only the mean of many is a prediction. A state's shares are as the DFT code divides it among the atoms, and another division would give other shares.", "zero_of_the_shifts": "The blank only adds HfO₂ to HfO₂, which should shift nothing, yet its vacuum step lies 0.41 ± 0.05 V from that of the stack with no layer, for an unknown cause. So the zero of these shifts is unsure by about that much, and those from the blank were mostly more negative than the measured ones.", "threshold_shift_of_all_cells_V": {"mean": 0.132, "standard_error": 0.076, "cells": 128, "mean_from_the_stack_with_no_layer": 0.542}, "r2SCAN": {"vacuum_step_hafnia_less_silica_eV": -2.688, "slab_gap_eV": 2.918, "highest_filled_state_shares": {"O": 0.94, "Si": 0.01, "Hf": 0.0, "Ga": 0.05}, "lowest_empty_state_shares": {"O": 0.57, "Si": 0.02, "Hf": 0.07, "Ga": 0.34}, "threshold_shift_V": 0.711, "largest_force_left_eV_per_angstrom": 0.068, "dopants": {"Ga": {"effective_coordination_number": 4.1, "oxygen_bond_angstrom": 1.868, "share_of_its_oxygens_on_Si": 0.29, "share_of_its_oxygens_on_Hf": 0.62}}, "Si_O_Si_bridges": 43, "oxygens_on_one_Si": 10, "O_O_bonds": 0}, "structure_from_the_learned_potentials": {"cell_angstrom": [10.5, 10.5, 30.0], "elements": "O O Si O Si O O O O O Si Si O O O O O O O Si O O Si O O O O O Si O O O O Si O Si O Si O O Si O O O Si O O O Si O Si Si Si Si Si O O O O O O O O O Si Si Si Si O Si O Si Hf O O O Hf Hf O O O O O O Hf Hf O O O O O O O O O O O O O O O Hf Hf O O Hf Hf O O Hf Hf O O O Hf O O Hf Hf Hf O Hf O O O O O Hf O O Hf Hf O Hf O O O O Hf Hf O O Hf Hf O O Ga O Ga O O Ga Ga Ga O O Ga O O O Ga O O O Ga Ga O Ga Ga Ga O O O O", "tags": "000100110111100000111011001101010000010101100100101111111100111110000000112212212121222121111221222222112111122221221122112121122211211112121112111111111111111111111111111111", "positions_angstrom": [[3.497, 2.172, 6.477], [4.709, 10.22, 8.804], [0.591, 2.062, 8.839], [7.4, 2.56, 9.272], [2.102, 1.363, 6.487], [1.678, 7.81, 5.379], [0.842, 2.146, 10.392], [2.891, 3.752, 11.186], [9.574, 1.588, 8.495], [8.366, 0.679, 10.853], [6.971, 3.964, 9.898], [9.645, 5.013, 11.428], [5.683, 3.927, 10.892], [1.025, 2.388, 5.822], [9.637, 4.157, 6.57], [4.038, 8.484, 6.031], [7.383, 0.137, 8.446], [5.687, 0.768, 6.637], [4.847, 8.336, 11.053], [4.295, 4.535, 11.507], [10.37, 5.941, 10.304], [10.448, 8.305, 9.112], [4.643, 1.011, 9.854], [8.315, 4.382, 10.722], [1.365, 6.654, 7.76], [8.922, 6.267, 8.191], [8.291, 7.493, 10.469], [2.386, 7.871, 10.018], [2.509, 8.99, 6.137], [9.449, 8.565, 12.603], [2.26, 10.498, 5.612], [3.319, 0.827, 10.786], [4.19, 7.248, 8.408], [8.236, 1.189, 9.314], [9.948, 6.637, 5.844], [6.011, 10.142, 7.778], [7.526, 5.428, 6.15], [3.935, 7.372, 10.051], [5.747, 3.474, 6.552], [0.071, 10.152, 16.103], [4.978, 2.168, 7.092], [9.047, 5.979, 12.591], [0.257, 4.01, 12.032], [4.911, 2.234, 8.735], [9.001, 5.64, 6.699], [6.878, 7.373, 12.639], [5.216, 6.1, 6.512], [1.629, 1.094, 8.036], [1.481, 3.04, 11.583], [0.963, 3.523, 8.199], [5.716, 8.493, 12.43], [9.487, 7.032, 9.478], [7.094, 0.743, 11.893], [2.664, 0.594, 12.3], [8.432, 7.427, 12.114], [4.116, 5.946, 10.748], [4.493, 4.582, 13.113], [1.799, 1.927, 12.7], [6.573, 4.87, 8.605], [2.074, 9.091, 7.69], [6.599, 9.828, 12.477], [5.838, 1.165, 10.943], [5.06, 0.565, 16.154], [2.454, 9.929, 18.761], [10.383, 8.549, 16.013], [6.244, 4.941, 6.998], [4.938, 7.596, 7.04], [1.471, 7.997, 8.685], [6.199, 8.6, 7.312], [1.042, 6.544, 6.161], [1.518, 5.007, 5.877], [0.704, 3.779, 6.597], [9.844, 9.192, 20.391], [4.681, 2.498, 20.889], [6.295, 6.481, 22.806], [9.795, 3.958, 22.616], [6.358, 3.538, 20.473], [8.045, 5.365, 23.098], [8.041, 9.244, 24.551], [2.722, 7.321, 18.937], [6.295, 3.956, 22.614], [8.063, 5.113, 20.937], [2.795, 6.48, 22.807], [1.062, 10.405, 20.933], [4.544, 5.366, 23.098], [1.043, 0.118, 23.083], [8.048, 6.806, 24.618], [8.103, 2.542, 20.419], [9.794, 1.237, 22.798], [4.442, 6.357, 17.306], [0.156, 2.275, 17.831], [7.989, 9.844, 20.89], [3.38, 4.642, 18.889], [4.542, 9.245, 24.555], [4.545, 6.805, 24.621], [1.108, 5.139, 20.828], [6.292, 9.209, 22.602], [4.543, 3.992, 24.567], [9.795, 6.483, 22.796], [4.543, 1.55, 24.612], [9.795, 9.212, 22.6], [6.296, 7.955, 24.188], [4.548, 7.191, 15.486], [4.46, 10.338, 20.897], [2.795, 9.206, 22.601], [7.983, 5.997, 19.044], [9.731, 3.617, 20.594], [3.011, 1.932, 19.094], [9.423, 7.399, 19.43], [1.044, 5.366, 23.096], [9.795, 7.953, 24.183], [1.045, 3.992, 24.568], [1.044, 1.549, 24.614], [4.546, 5.059, 21.019], [2.795, 7.955, 24.188], [2.794, 1.232, 22.796], [0.669, 7.906, 17.358], [4.667, 6.26, 19.346], [9.795, 2.699, 24.196], [6.294, 2.698, 24.194], [0.979, 2.584, 20.538], [1.17, 1.094, 19.169], [8.043, 3.991, 24.57], [6.399, 2.992, 15.415], [2.793, 3.956, 22.612], [6.227, 8.23, 16.359], [1.517, 6.691, 12.687], [4.543, 0.116, 23.082], [1.04, 6.804, 24.618], [6.294, 1.233, 22.8], [10.024, 4.189, 16.768], [2.94, 3.565, 20.49], [8.044, 1.55, 24.616], [2.735, 8.866, 20.528], [0.994, 7.885, 20.668], [8.872, 8.051, 15.878], [9.724, 4.774, 18.936], [1.043, 9.244, 24.554], [0.789, 6.363, 19.226], [8.044, 0.119, 23.082], [4.48, 7.808, 20.709], [6.575, 7.443, 19.327], [6.145, 9.064, 20.459], [2.794, 2.698, 24.192], [0.788, 8.001, 14.776], [5.768, 2.306, 18.528], [0.769, 8.351, 12.826], [7.777, 0.529, 16.416], [1.288, 6.139, 14.371], [8.321, 5.561, 17.028], [1.264, 5.104, 17.567], [4.664, 1.127, 19.488], [5.274, 4.262, 14.679], [4.141, 10.126, 14.824], [3.856, 0.625, 13.414], [7.506, 1.632, 13.17], [5.269, 2.389, 16.788], [4.792, 8.502, 13.819], [3.396, 8.872, 16.028], [9.944, 10.435, 18.817], [2.37, 8.588, 17.512], [5.769, 10.101, 18.748], [9.229, 2.514, 15.808], [2.923, 5.986, 15.305], [7.761, 1.837, 14.937], [6.376, 9.963, 16.992], [1.793, 9.77, 12.406], [7.528, 6.864, 15.932], [3.05, 4.975, 17.007], [9.578, 0.919, 16.973], [0.158, 4.969, 15.153], [4.079, 3.671, 16.121], [6.263, 4.906, 19.006], [6.122, 5.936, 15.049]]}, "structure_after_r2SCAN": {"cell_angstrom": [10.5, 10.5, 30.0], "elements": "O O Si O Si O O O O O Si Si O O O O O O O Si O O Si O O O O O Si O O O O Si O Si O Si O O Si O O O Si O O O Si O Si Si Si Si Si O O O O O O O O O Si Si Si Si O Si O Si Hf O O O Hf Hf O O O O O O Hf Hf O O O O O O O O O O O O O O O Hf Hf O O Hf Hf O O Hf Hf O O O Hf O O Hf Hf Hf O Hf O O O O O Hf O O Hf Hf O Hf O O O O Hf Hf O O Hf Hf O O Ga O Ga O O Ga Ga Ga O O Ga O O O Ga O O O Ga Ga O Ga Ga Ga O O O O", "tags": "000100110111100000111011001101010000010101100100101111111100111110000000112212212121222121111221222222112111122221221122112121122211211112121112111111111111111111111111111111", "positions_angstrom": [[3.497, 2.172, 6.477], [4.709, 10.22, 8.804], [0.591, 2.062, 8.839], [7.411, 2.564, 9.317], [2.102, 1.363, 6.487], [1.678, 7.81, 5.379], [0.804, 2.143, 10.398], [2.821, 3.811, 11.077], [9.574, 1.588, 8.495], [8.363, 0.634, 10.832], [6.941, 3.969, 9.901], [9.606, 5.032, 11.418], [5.624, 3.908, 10.851], [1.025, 2.388, 5.822], [9.637, 4.157, 6.57], [4.038, 8.484, 6.031], [7.383, 0.137, 8.446], [5.687, 0.768, 6.637], [4.906, 8.375, 10.952], [4.24, 4.544, 11.428], [10.339, 5.93, 10.284], [10.448, 8.305, 9.112], [4.621, 1.015, 9.82], [8.243, 4.425, 10.772], [1.365, 6.654, 7.76], [8.922, 6.267, 8.191], [8.276, 7.506, 10.433], [2.39, 7.9, 10.016], [2.509, 8.99, 6.137], [9.462, 8.625, 12.507], [2.26, 10.498, 5.612], [3.281, 0.9, 10.723], [4.19, 7.248, 8.408], [8.236, 1.189, 9.314], [9.948, 6.637, 5.844], [6.011, 10.142, 7.778], [7.526, 5.428, 6.15], [3.937, 7.4, 10.024], [5.747, 3.474, 6.552], [0.055, 10.092, 15.916], [4.978, 2.168, 7.092], [9.059, 6.034, 12.58], [0.217, 4.027, 12.021], [4.911, 2.234, 8.735], [9.001, 5.64, 6.699], [6.897, 7.409, 12.605], [5.216, 6.1, 6.512], [1.629, 1.094, 8.036], [1.448, 3.078, 11.547], [0.963, 3.523, 8.199], [5.737, 8.515, 12.34], [9.483, 7.038, 9.459], [7.072, 0.741, 11.829], [2.656, 0.663, 12.236], [8.446, 7.472, 12.067], [4.13, 5.992, 10.749], [4.394, 4.563, 13.034], [1.823, 2.003, 12.682], [6.573, 4.87, 8.605], [2.074, 9.091, 7.69], [6.605, 9.852, 12.494], [5.808, 1.128, 10.906], [5.0, 0.487, 15.968], [2.39, 9.785, 18.485], [10.32, 8.495, 15.802], [6.244, 4.941, 6.998], [4.938, 7.596, 7.04], [1.471, 7.997, 8.685], [6.199, 8.6, 7.312], [1.042, 6.544, 6.161], [1.518, 5.007, 5.877], [0.704, 3.779, 6.597], [9.758, 9.027, 20.103], [4.588, 2.325, 20.62], [6.208, 6.276, 22.505], [9.708, 3.753, 22.315], [6.272, 3.357, 20.161], [7.957, 5.16, 22.797], [7.953, 9.04, 24.251], [2.636, 7.166, 18.663], [6.207, 3.751, 22.313], [7.992, 4.928, 20.642], [2.707, 6.275, 22.506], [0.99, 10.228, 20.648], [4.457, 5.161, 22.797], [0.956, -0.087, 22.783], [7.96, 6.601, 24.317], [8.029, 2.374, 20.128], [9.706, 1.032, 22.497], [4.387, 6.243, 17.052], [0.035, 2.18, 17.687], [7.905, 9.68, 20.61], [3.298, 4.5, 18.61], [4.454, 9.041, 24.254], [4.457, 6.6, 24.32], [1.011, 4.966, 20.542], [6.204, 9.004, 22.301], [4.455, 3.787, 24.266], [9.707, 6.278, 22.495], [4.455, 1.345, 24.311], [9.707, 9.007, 22.299], [6.208, 7.75, 23.887], [4.482, 7.085, 15.234], [4.364, 10.167, 20.612], [2.707, 9.001, 22.3], [7.899, 5.844, 18.758], [9.66, 3.439, 20.27], [2.936, 1.786, 18.792], [9.322, 7.253, 19.168], [0.956, 5.161, 22.796], [9.707, 7.748, 23.882], [0.958, 3.787, 24.268], [0.956, 1.344, 24.314], [4.473, 4.879, 20.726], [2.707, 7.75, 23.888], [2.706, 1.028, 22.495], [0.561, 7.798, 17.143], [4.604, 6.103, 19.067], [9.707, 2.494, 23.895], [6.206, 2.494, 23.893], [0.917, 2.405, 20.301], [1.1, 0.939, 18.913], [7.955, 3.787, 24.269], [6.396, 2.954, 15.321], [2.705, 3.751, 22.312], [6.166, 8.148, 16.113], [1.527, 6.73, 12.493], [4.455, -0.088, 22.781], [0.952, 6.6, 24.317], [6.206, 1.028, 22.499], [9.946, 4.135, 16.485], [2.858, 3.404, 20.196], [7.956, 1.345, 24.315], [2.658, 8.694, 20.232], [0.911, 7.723, 20.388], [8.801, 8.037, 15.633], [9.641, 4.645, 18.645], [0.955, 9.04, 24.253], [0.693, 6.223, 18.955], [7.956, -0.086, 22.782], [4.402, 7.645, 20.422], [6.506, 7.289, 19.059], [6.066, 8.9, 20.165], [2.706, 2.494, 23.891], [0.759, 7.964, 14.594], [5.71, 2.167, 18.313], [0.784, 8.386, 12.662], [7.733, 0.455, 16.203], [1.215, 6.113, 14.14], [8.274, 5.507, 16.738], [1.19, 4.99, 17.3], [4.572, 0.964, 19.217], [5.273, 4.169, 14.518], [4.065, 10.048, 14.654], [3.876, 0.654, 13.314], [7.437, 1.732, 13.033], [5.185, 2.293, 16.582], [4.725, 8.473, 13.652], [3.348, 8.766, 15.822], [9.864, 10.29, 18.563], [2.277, 8.437, 17.246], [5.697, 9.97, 18.488], [9.237, 2.42, 15.581], [2.827, 5.926, 15.098], [7.724, 1.799, 14.782], [6.333, 9.873, 16.742], [1.779, 9.846, 12.354], [7.483, 6.822, 15.647], [2.972, 4.876, 16.741], [9.522, 0.836, 16.764], [0.077, 4.932, 14.892], [4.016, 3.565, 15.896], [6.192, 4.748, 18.706], [6.082, 5.858, 14.825]]}, "run_times": ["melt and quench of 2 cells with the learned potential PET-MAD, 64 runs (174 atoms): 2,351 to 6,699 s each on 4 vCPUs (AMD EPYC, Intel Xeon).", "r²SCAN relaxation, 128 runs (174 atoms): 99 to 1,350 s each on 16 vCPUs (AMD EPYC, Intel Xeon).", "HSE06 single point, 4 runs (174 atoms): 418 to 975 s each on 16 vCPUs (AMD EPYC, Intel Xeon)."]}